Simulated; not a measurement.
{"formula": "MoPd5Zn4", "space_group": "P4/mmm", "property": "Bader charges", "method": {"name": "r²SCAN, with Bader's analysis of the density", "program": "our DFT code", "known_error": "In our tests on over 100 crystals, our DFT code's and VASP's mean charges of an element differed by 0.01 e in the median, and by about 0.3 e at most, in perchlorates, where our DFT code's match a calculation with all the electrons."}, "notes": ["Sites are numbered by element in the order of the structure's list, and are given only where an element's atoms differ by 0.05 e or more.", "A Bader charge is not an oxidation state: in a salt it's usually smaller, and in an alloy it also counts how the atoms share the space.", "Our own script averages the atoms' charges, and gives any maximum of the density on a bond between two like atoms of a non-metal or metalloid to those atoms.", "Electrons between the atoms, as in an electride, count as an atom's unless the density has a maximum there."], "caution": "The crystal's structure or ground state is in some doubt; see the notes after the results.", "structure": {"cell": {"a": 2.821, "c": 17.729}, "sites": [["Mo", "1a", 0, 0, 0], ["Pd", "1d", 0.5, 0.5, 0.5], ["Pd", "2h", 0.5, 0.5, 0.1097], ["Pd", "2h", 0.5, 0.5, 0.305], ["Zn", "2g", 0, 0, 0.2076], ["Zn", "2g", 0, 0, 0.4025]], "relaxed_in": "r²SCAN", "starting_structure": "a calculated one from the Alexandria database"}, "values": {"mean_charges_e": {"Mo": 0.69, "Pd": -0.5, "Zn": 0.45}, "charges_of_unlike_sites_e": {"Pd1": -0.46, "Pd2": -0.56, "Pd3": -0.46}, "mean_basin_volumes_Å3": {"Mo": 14.6, "Pd": 16.4, "Zn": 11.2}}, "ground_state": {"method": "r²SCAN", "program": "our DFT code", "energy_above_hull_meV_per_atom": 48, "magnetic_order": "antiferromagnetic"}, "notes_on_the_results": {"notes": ["The remaining notes are on the crystal's structure and ground state.", "Only some starts reach its moments, and DFT often gives such a metal moments that the real one lacks, so this one's may not be real."]}, "run_times": {"this_property": ["Our DFT code, r²SCAN single point with Bader charges (20 atoms, 324 k-points, spin-polarised): 41 s on 16 vCPUs (AMD EPYC)."]}}